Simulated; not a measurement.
{"material": "amorphous Sb₂₉Ge₂₀Te₄₄Se₇", "nominal_atomic_percent": {"Ge": 20.0, "Sb": 29.0, "Se": 7.0, "Te": 44.0}, "how_its_cells_were_made": "A learned potential (a NEP) cooled 6 melts of about 100 atoms (starting temperature 1200 K) at 0.7 to 2.1 K/ps, under 0.3 GPa, and another, PET-MAD, annealed them. VASP, in r²SCAN+rVV10 without spin, then relaxed each glass's atoms and volume at 0 K. The melts were cooled under a load, which was chosen to bring six trial glasses near their measured densities. So fast a quench leaves more disorder than a real glass has, and the composition may really crystallise or unmix.", "cell": "Number 5 of 6. One cell's values scatter about the glass's.", "atoms_in_the_cell": {"Ge": 20, "Sb": 28, "Se": 7, "Te": 43}, "structure": {"method": "A learned potential's quench, last relaxed in r²SCAN+rVV10 by our DFT code.", "cubic_cell_side_angstrom": 14.706, "positions_angstrom": {"Ge": [[10.96, 5.41, 13.55], [8.11, 4.36, 8.53], [7.19, 6.54, 14.3], [12.74, 11.84, 3.98], [14.14, 7.98, 12.72], [9.87, 9.03, 5.16], [13.94, 4.1, 2.67], [2.25, 14.06, 2.67], [11.36, 0.68, 3.09], [3.37, 13.17, 13.4], [9.26, 0.59, 12.91], [6.13, 8.57, 0.71], [5.69, 14.45, 10.8], [0.6, 4.09, 6.44], [8.69, 1.32, 0.54], [12.12, 6.3, 7.57], [12.35, 1.96, 14.58], [0.45, 1.43, 11.98], [10.78, 4.41, 6.75], [3.46, 7.87, 12.34]], "Sb": [[3.9, 11.61, 4.9], [5.63, 0.67, 3.7], [6.2, 5.25, 12.11], [7.43, 4.72, 1.66], [3.8, 5.23, 8.81], [0.29, 14.22, 0.77], [9.07, 13.63, 9.04], [5.61, 8.0, 3.37], [14.33, 3.62, 13.65], [12.61, 14.51, 9.53], [13.84, 1.82, 6.31], [10.33, 9.06, 1.04], [0.15, 11.55, 11.98], [8.94, 12.85, 5.29], [11.2, 7.86, 9.6], [10.33, 11.43, 7.48], [1.26, 11.56, 0.06], [1.58, 0.04, 6.86], [2.03, 4.31, 11.07], [1.83, 8.03, 6.1], [7.45, 11.31, 12.62], [4.27, 4.21, 4.58], [2.03, 0.6, 9.87], [5.8, 9.18, 7.39], [4.03, 2.17, 11.28], [14.01, 9.68, 6.14], [7.99, 0.46, 6.77], [0.2, 7.44, 0.59]], "Se": [[10.54, 10.74, 3.47], [3.1, 1.46, 3.6], [2.66, 3.28, 7.35], [11.81, 3.48, 4.92], [6.58, 3.0, 4.48], [9.99, 2.86, 8.4], [1.08, 3.69, 1.03]], "Te": [[11.57, 13.94, 5.54], [1.38, 8.58, 10.95], [6.68, 10.37, 5.01], [12.46, 9.96, 12.63], [14.6, 12.92, 8.26], [13.7, 2.38, 9.49], [3.09, 10.19, 7.62], [2.87, 9.15, 3.56], [14.04, 9.94, 1.53], [5.17, 6.55, 6.23], [6.06, 13.7, 13.4], [8.55, 5.68, 6.29], [8.9, 9.41, 8.84], [12.9, 5.92, 11.67], [12.33, 7.56, 5.22], [10.33, 3.23, 1.34], [11.17, 2.17, 12.21], [1.19, 5.39, 4.23], [14.28, 1.53, 3.49], [8.98, 7.39, 2.96], [2.82, 1.07, 13.72], [8.84, 14.05, 2.18], [4.0, 9.59, 14.21], [5.53, 7.64, 10.74], [14.65, 5.89, 8.23], [13.32, 13.99, 12.3], [7.77, 1.49, 11.0], [8.74, 5.61, 10.72], [13.29, 9.69, 8.95], [5.78, 3.14, 8.5], [9.92, 12.73, 12.62], [1.1, 12.77, 4.67], [2.97, 12.79, 10.78], [5.31, 14.24, 6.36], [4.61, 5.53, 2.05], [12.41, 13.26, 1.58], [12.29, 6.49, 1.07], [6.7, 12.22, 9.58], [3.13, 5.51, 13.39], [6.33, 2.44, 0.34], [7.71, 10.68, 0.84], [9.34, 7.75, 13.3], [4.41, 12.61, 2.14]]}}, "density": {"method": "The volume that VASP's r²SCAN+rVV10 gave after the learned potential's quench.", "known_error": "It was about 4% under the measured density in 32 chalcogenide glasses and films.", "g_per_cm3": 5.69}, "thermal_conductivity": {"method": "Calculated by the harmonic theory of Allen and Feldman, in r²SCAN+rVV10 without spin, by our plane-wave PAW DFT code. That relaxed the cell's atoms again at its volume, to 0.003 eV/Å, and found its force constants by perturbation theory, at 300 eV and Γ. They were interpolated to 4×4×4 wavevectors. The long-ranged forces of the Born charges are left out in this cell, where the filled and empty levels at that k-point, which may be a defect's, lie within 0.5 eV, and the levels there are smeared by 0.05 eV. A mode's diffusivity sums its couplings to the others by the heat flux, and we gave that sum's delta function a Gaussian's standard deviation of 0.3 meV, which is four spacings of the lower half of the modes. The modes have Bose–Einstein statistics, and the structure is frozen at every temperature. Anharmonicity, the long free paths of sound waves, any electrons' heat and a film's interfaces are left out.", "known_error": "It usually reads low, and it failed its check on changes. For about 35 chalcogenide glasses and films at room temperature, it gave a median of about 0.75 of the measured value, and 0.6 to 1.15 for eight in ten. Most bulk selenides read about 0.7, as did Ge₂Sb₂Te₅, the best-measured film, while one laboratory's films and two Te-rich glasses mostly read high. It followed the changes among bulk Ge–Ga–Se glasses, but among like tellurides it did worse than assuming none. Other temperatures are unchecked, and many such glasses soften or crystallise below 600 K.", "at_300_k_w_per_m_k": 0.153, "along_x_y_and_z_at_300_k_w_per_m_k": [0.166, 0.151, 0.143], "by_temperature_w_per_m_k": {"100 K": 0.144, "150 K": 0.15, "200 K": 0.152, "250 K": 0.153, "300 K": 0.153, "400 K": 0.154, "500 K": 0.154, "600 K": 0.154}}, "notes_on_the_results": {"remarks": ["3 of the 6 melts showed Bragg peaks at first, and ended amorphous only when cooled again, faster."]}, "run_times": ["r²SCAN+rVV10 relaxation, perturbation theory and Allen–Feldman sums in our DFT code (98 atoms): 1,240 s on 16 vCPUs (AMD EPYC)."]}